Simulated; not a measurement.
{"formula": "MnPa2MoO8", "space_group": "I-4m2", "property": "Bader charges", "method": {"name": "r²SCAN+U (U = 1.7 eV on Mn and 2.7 eV on Mo), with Bader's analysis of the density", "program": "our DFT code", "known_error": "In our tests on over 100 crystals, our DFT code's and VASP's mean charges of an element differed by 0.01 e in the median, and by about 0.3 e at most, in perchlorates, where our DFT code's match a calculation with all the electrons."}, "notes": ["A Bader charge is not an oxidation state: in a salt it's usually smaller, and in an alloy it also counts how the atoms share the space.", "Our own script averages the atoms' charges, and gives any maximum of the density on a bond between two like atoms of a non-metal or metalloid to those atoms.", "The values leave out spin–orbit coupling.", "The remaining notes are on the crystal's structure and ground state.", "Few compounds of Pa have been made, so a missing competing phase is likelier than usual.", "The gap in r²SCAN+U may be too narrow, but a U on Mo or W can also open a gap in a crystal that is really a metal.", "r²SCAN+U can choose the wrong magnetic order, or give one to a crystal that really has none."], "structure": {"cell": {"a": 5.195, "c": 10.54}, "sites": [["Mn", "2a", 0, 0, 0], ["Pa", "2b", 0, 0, 0.5], ["Pa", "2c", 0, 0.5, 0.25], ["Mo", "2d", 0, 0.5, 0.75], ["O", "16j", 0.2408, 0.254, 0.6295]], "relaxed_in": "r²SCAN+U (U = 1.7 eV on Mn and 2.7 eV on Mo)", "starting_structure": "a calculated one from the Alexandria database"}, "values": {"mean_charges_e": {"Mn": 1.6, "Pa": 2.98, "Mo": 2.36, "O": -1.24}, "mean_basin_volumes_Å3": {"Mn": 9.7, "Pa": 14.7, "Mo": 11.0, "O": 11.5}}, "ground_state": {"method": "r²SCAN+U", "program": "our DFT code", "energy_above_hull_meV_per_atom": 54, "magnetic_order": "ferrimagnetic"}, "run_times": {"this_property": ["Our DFT code, r²SCAN+U single point with Bader charges (12 atoms, 256 k-points, spin-polarised): 2.1 min on 4 vCPUs (Intel Xeon)."]}}